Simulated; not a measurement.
{"formula": "Ba2YTaO6", "space_group": "I4/m", "property": "point defect", "of": {"defect": "Mg on Y's site"}, "method": {"name": "r²SCAN supercell at one k-point, searched from several starting structures in PBEsol, relaxed in VASP, given its energies by single points in our DFT code, corrected for its size, and set against HSE06's band edges", "program": "VASP 6.6.1 for the supercells' structures, with our DFT code for their energies, our DFT code for the band edges and the permittivity, and pydefect 0.10.1 for the correction", "known_error": "Twenty-four acceptors' levels were 0.26 eV from measured ones on average, and mostly too deep, and localised holes were up to 0.8 eV too deep; formation energies were 0.5 eV off for Schottky and Frenkel pairs, nearly all in halides, and a like calculation of neutral oxygen vacancies was 0.8 eV off. All those tests but the oxygen vacancies' had VASP's energies for the supercells, and not our DFT code's. The cells weren't relaxed again in our DFT code, which would usually change the energies only slightly. A capture's relaxation and emission peak are more sensitive to that."}, "notes": ["Charges from +3 to −1 were calculated, in a supercell of 60 atoms whose images lie 10.3 Å apart. There, at one mean-value k-point, away from Γ, VASP relaxed 14 defect structures with PBEsol, and then, with r²SCAN, the best at each charge that the defect held. A relaxation stops, often at its first step in the second functional, once it is predicted to gain under 4 meV more in the first or 8 meV in the second, and that gain is counted. One that runs out of steps may have up to 50 meV left. The size correction (after Kumagai and Oba) uses a static permittivity of 34 to 36 by axis.", "Only the nearest neighbours are listed, so longer bonds may be left out. In such a compound of Ta, HSE06's gap may be too wide as well as too narrow, and the levels' depths err with it. The edges' error also passes into the formation energies of charged states, and of those with a shallow or localised carrier.", "The remaining notes are on the crystal's structure and ground state.", "In a wide-gap oxide of Ti, V, Nb, Ta, Mo or W, the gap in r²SCAN is typically 0 to 15% below the measured edge of absorption, by our tests."], "caution": "Some of these results are doubtful; see the notes after them.", "structure": {"cell": {"a": 5.965, "c": 8.48}, "sites": [["Ba", "4d", 0, 0.5, 0.25], ["Y", "2a", 0, 0, 0], ["Ta", "2b", 0, 0, 0.5], ["O", "4e", 0, 0, 0.2645], ["O", "8h", 0.2394, 0.29, 0]], "relaxed_in": "r²SCAN", "starting_structure": "a calculated one from the Materials Project"}, "values": {"host_band_gap_eV": 5.06, "stable_charges": null, "transition_levels": [{"charges": "+2/+1", "above_valence_band_eV": null, "below_conduction_band_eV": null}, {"charges": "+1/0", "above_valence_band_eV": null, "below_conduction_band_eV": null}, {"charges": "0/-1", "above_valence_band_eV": 0.88, "below_conduction_band_eV": 4.19, "kind": "hole localised at the defect"}], "formation_energy_with_fermi_level_at_valence_band_top_eV": {"+2": null, "+1": null, "0": 1.23, "-1": 2.1}, "formation_energy_with_fermi_level_in_mid_gap_eV": -0.43, "growth_for_these_energies": {"favours_the_defect": "most", "chemical_potentials_from_elements_at_0_K_eV": {"Mg": -4.85, "Y": -8.51}, "in_equilibrium_with": ["O₂ gas at 1000 K and 1 bar", "solid BaO from the Materials Project", "solid MgO from the Materials Project", "solid Ba₃MgTa₂O₉ from the Materials Project"]}, "unpaired_electrons": {"+2": null, "+1": 0, "0": 1, "-1": 0}, "capture_of_a_carrier": {"charge_before": 0, "captures": "electron", "zero_phonon_line_eV": 4.19, "relaxation_energy_eV": 1.26, "mean_phonon_energy_meV": 46, "huang_rhys_factor": 27.5, "classical_barrier_to_nonradiative_capture_eV": 1.69, "emission_peak_if_radiative_eV": 2.92, "emission_width_at_300_K_eV": 0.67}}, "ground_state": {"method": "r²SCAN", "program": "our DFT code", "energy_above_hull_meV_per_atom": 0, "magnetic_order": "none"}, "notes_on_the_results": {"notes": ["Aligned by the mean electrostatic potential, HSE06's valence-band top lies 0.73 eV below r²SCAN's, and its conduction-band bottom 0.28 eV above r²SCAN's, whose gap is 4.05 eV with the supercell's settings. These values leave out spin–orbit coupling, which narrows the ground state's gap by 0.07 eV. Unless it is said below, a deep level stays put while those edges move, so its depth changes by that edge's shift.", "The formation energies and levels are from single points in our DFT code with r²SCAN, at the same k-point, on the structures that VASP relaxed: the perfect cell's and the defect's at charges of +3, +2, +1, 0 and −1, and also as the trapped hole distorts it. The elements' energies are our DFT code's too, as the chemical potentials are. The structures, the spins, the orbitals that decide which states count and the relaxation that follows a capture are VASP's. So are r²SCAN's own gap and band edges above, and the energy by which the perfect crystal traps a carrier, which therefore compares only roughly with the energies here.", "At the level (0/−1) the hole is localised on a single O (one with 4 Ba, 1 Mg and 1 Ta neighbours). Its energy is taken from the orbital that it empties, in the distorted cell with that orbital filled, since r²SCAN would spread it out, and moves with the valence-band top from r²SCAN to HSE06.", "At a charge of −1, it has 6 O at 2.17 to 2.20 Å, where Y had 6 O at 2.24 Å. At a charge of +2, with one unpaired electron and 74% of the atoms' spin on two O, it has 6 O at 1.95 to 2.36 Å, where Y had 6 O at 2.24 Å, and lies 0.4 Å off the site, and one O atom has moved 1.8 Å off its site, and two O have formed a bond of 1.38 Å. At a charge of 0 the defect has the localised hole. 73% of its orbital is on one O, with 9% on another O nearby. The first O's bond to Ta, of 1.99 Å, lengthens by 0.21 Å, its bond to Mg, of 2.19 Å, shortens by 0.02 Å, and its 4 bonds to Ba, of 2.85 to 3.00 Å, lengthen by between 0.02 and 0.11 Å. Farther out, two O at 2.82 to 2.87 Å move most, by 0.23 Å.", "At a charge of +1 it or the atoms near it can rearrange, but the best such structure that was found didn't come out stable: it has 6 O at 2.02 to 2.24 Å, where Y had 6 O at 2.24 Å, and lies 0.3 Å off the site, and 2 O atoms have moved 0.8 Å off their sites, and two O have formed a bond of 1.56 Å.", "At a charge of 0 the defect can capture an electron from the conduction-band bottom, which frees 4.19 eV. The atoms then move, by 3.5 amu^½ Å in mass-weighted distance, and give 1.26 eV to phonons, so the emission peaks at 2.92 eV. Of that relaxation, 0.41 eV is the correction for the cell's size, mostly for the ions' polarisation beyond it. The motion and its forces are only those within the cell. By the forces that set off that motion, the phonons' mean energy is 46 meV, and so the Huang–Rhys factor is 27. That makes the band 0.57 eV wide at half its height in the cold, and 0.67 eV at 300 K. The two states' parabolas cross 1.7 eV up, which is the classical barrier to capture without light. Any error in HSE06's gap passes into these energies. Stiff modes rule the phonons' mean energy, so the Huang–Rhys factor is a lower bound. In our tests in GaN, this method's emission peaks were 0.15 to 0.9 eV too low.", "Where this defect's charge is +2, an atom has left its site, or a carrier lies some way off, so the defect has no clear centre. The size correction's point charge is then put at whichever of several places, among the defect's parts, makes the correction largest. One point charge describes so extended a defect only roughly, so that energy and its levels are less sure.", "The closed shell at a charge of +1 came out unstable beside a stable open one, from whose structure it wasn't started. So a lower form or spin of it may have been missed, and its energy and levels aren't settled. By this method a hole also traps itself in the perfect crystal, by 0.49 eV, so no more than the rest of its depth binds it to the defect.", "O₂ is taken as no richer than at 1000 K and 1 bar, and all else is at 0 K. With the Fermi level near enough to the valence-band top, or less than 2.96 eV below the conduction-band bottom, its energy is below zero, so it would form until it had pushed the Fermi level back.", "Any figure here that rests on the energy at a charge of +1 may be only rough. The size correction takes the defect for one point charge, which fits at least one of its states there poorly.", "With two or more holes, this defect may have a lower structure than the search found, since two O atoms can then bond, and not every pair was tried. So the values that this is likeliest to change aren't given, and the others are for the structures that were found.", "At one or more charges, the potentials at the distant atoms, on which the correction for the supercell's size is aligned, disagree among themselves. So that correction is unusually uncertain there, and the values that it's likeliest to spoil aren't given."]}, "run_times": {"this_property": ["Our DFT code, HSE06 single point with band energies (10 atoms, 4×4×4 k-mesh, bands at 2 k-points): 33 s on 16 vCPUs (Intel Xeon).", "Our DFT code, r²SCAN single point with band energies (10 atoms, 5×5×5 k-mesh, bands at 4 k-points): 14 s on 4 vCPUs (Intel Xeon).", "Our DFT code, r²SCAN DFPT Γ-point phonons, permittivity and Born charges with their ground state (10 atoms, 4×4×4 k-mesh, further k-points of its own for the field's response): 20 s on 16 vCPUs (AMD EPYC).", "pydefect, finite-size charge corrections, 20 runs: 2 to 3 s each on 4 vCPUs (AMD EPYC), summing to 47 s.", "Our DFT code, r²SCAN single point, 7 runs (60 atoms, 1 k-point): from 21 s to 74 s (spin-polarised) on 4 vCPUs (Intel Xeon), summing to 5.3 min.", "Our DFT code, r²SCAN single point with band energies (10 atoms, 5×5×5 k-mesh, bands at 16 k-points): 16 s on 4 vCPUs (Intel Xeon).", "Its runs, timed or not, include those on the perfect crystal, and any on an element, but not those behind its hull of competing phases."]}}